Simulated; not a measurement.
{"formula": "La2ScZrAs4", "space_group": "P2/m", "property": "orbital make-up of the electronic states", "method": {"name": "r²SCAN, with Löwdin's projections of the states", "program": "our DFT code", "known_error": "In our tests on 61 crystals, our DFT code and VASP agreed within 0.05 eV on a centre and 1 point on a share nine times in ten, but another choice of orbitals often changes a share by 10 to 60% of itself, and typically moves a centre by 0.1 eV, or by 0.3 for an early metal's d and 0.7 for a metal's p."}, "notes": ["Our DFT code projects the states on free atoms' orbitals, made orthogonal by Löwdin's method, and our own script averages over energy, so counts and shares are approximate.", "A shell's centre is the mean energy of the middle 80% of its filled states, over all its element's atoms, and its marks are the means around their 10% and 90% points. Its count includes its share of the bonds, so a formally empty shell has one too.", "Energies are from the Fermi level, and states are counted down to −12 eV, or −17 for La 5d, Sc 3d, Zr 4d, As 4s and As 4p. A shell may have gaps between its marks, so its centre is a mean and needn't be a level. Weight in a distant band can pull a mark far out, and the centre too.", "Densities of states are of both spins, and are converged to about 5%, except beside narrow peaks and in dips. Those at the Fermi level are averaged over about 0.1 eV, so beside a steep edge they take in its tail.", "The rest of the states lies in shells that aren't named, such as most elements' outer s, or in no orbital, as between the atoms. Most metals' empty p shells aren't projected on, so their neighbours' counts and shares take in part of that weight.", "The d shells of La and Sc are wide enough to take in part of the neighbours' states, so their weight in the filled states and at the Fermi level can be too high.", "The f shell of La is empty in the free atom, so its count is mixed in from other states, and its weight in the filled states and at the Fermi level depends much on the projection."], "structure": {"cell": {"a": 7.096, "b": 4.098, "c": 7.16, "beta": 109.26}, "sites": [["La", "1a", 0, 0, 0], ["La", "1e", 0.5, 0.5, 0], ["Sc", "1f", 0, 0.5, 0.5], ["Zr", "1g", 0.5, 0, 0.5], ["As", "2m", 0.2412, 0, 0.7199], ["As", "2n", 0.2607, 0.5, 0.2798]], "relaxed_in": "r²SCAN", "starting_structure": "a calculated one from the Alexandria database"}, "values": {"filled_shells": {"La 5d": {"electrons_per_atom": 2.1, "centre_eV": null, "lower_mark_eV": null, "upper_mark_eV": -1.1}, "La 4f": {"electrons_per_atom": 0.2, "centre_eV": -2.02, "lower_mark_eV": -5.3, "upper_mark_eV": -0.5}, "Sc 3d": {"electrons_per_atom": 1.7, "centre_eV": -2.52, "lower_mark_eV": null, "upper_mark_eV": -1.2}, "Zr 4d": {"electrons_per_atom": 2.8, "centre_eV": null, "lower_mark_eV": null, "upper_mark_eV": -1.0}, "As 4s": {"electrons_per_atom": 1.5, "centre_eV": -10.77, "lower_mark_eV": -11.3, "upper_mark_eV": -10.0}, "As 4p": {"electrons_per_atom": 3.8, "centre_eV": -2.8, "lower_mark_eV": -4.2, "upper_mark_eV": -1.6}}, "states_at_the_fermi_level_per_eV_per_atom": 0.25, "mean_states_per_eV_per_atom_in_ranges_from_the_fermi_level": {"−1.5 to 0 eV": 0.18, "−0.3 to 0 eV": 0.21, "0 to 0.3 eV": 0.36, "0 to 1.5 eV": 0.53}, "shares_at_the_fermi_level_percent": {"Zr 4d": 30, "La 5d": 30, "As 4p": 16, "Sc 3d": 13, "La 4f": 7, "the rest": 4}, "states_at_the_fermi_level_per_eV_per_atom_of_its_element": {"La 5d": 0.3, "La 4f": 0.067, "Sc 3d": 0.26, "Zr 4d": 0.61, "As 4s": 0.002, "As 4p": 0.078}}, "ground_state": {"method": "r²SCAN", "program": "our DFT code", "energy_above_hull_meV_per_atom": 34, "magnetic_order": "none"}, "notes_on_the_results": {"notes": ["Part of La 5d lies far down, among the s bands, which pull its lower mark down to −9.2 eV, and can pull its centre too, which comes out at −3.13 eV, so neither is given as a value.", "Part of Zr 4d lies far down, among the s bands, which pull its lower mark down to −7.3 eV, and can pull its centre too, which comes out at −2.90 eV, so neither is given as a value.", "Part of Sc 3d lies far down, among the s bands, which pull its lower mark down to −7.0 eV, so that isn't given as a value.", "Within 1.5 eV of the Fermi level the density of states, per eV and atom and averaged over about 0.1 eV, is highest (0.98) at the upper end of that range. Within 1.5 eV of the Fermi level it is lowest (0.094) at −0.85 eV."]}, "run_times": {"this_property": ["Our DFT code, r²SCAN single point with density of states (8 atoms, 324 k-points, 1,600-point k-mesh for the density of states): 44 s on 16 vCPUs (AMD EPYC)."]}}